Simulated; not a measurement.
{"formula": "CsI2Br", "space_group": "Pnma", "property": "dielectric response", "method": {"name": "r²SCAN perturbation theory for the field, and r²SCAN+rVV10 finite displacements for the vibrations, at 0 K", "program": "dft", "known_error": "In our tests against measurements, in r²SCAN, electronic permittivities of main-group and closed-shell compounds were typically 4% too high (65 crystals), and static ones under 20 were 4% off (85, mostly measured at room temperature)."}, "notes": ["The indices and the reflectance, at normal incidence, hold well below the gap and above the vibrations, and the polarisability is by Clausius and Mossotti's relation. A single permittivity is a mean over directions, and the single index and the reflectance follow from the mean electronic permittivity. The principal indices are listed lowest first, and the birefringence is their spread.", "Tensors have x along a and y in the plane of a and b, and a Born tensor is that of the atom at its site's listed position, with a row for each direction of the field. An element's sites are numbered in the structure's order.", "The listed frequencies are harmonic, at Γ and transverse, with each degenerate set given once. Stability away from Γ wasn't calculated.", "The values leave out spin–orbit coupling.", "The remaining notes are on the crystal's structure and ground state.", "The gap of a halide in r²SCAN+rVV10 is typically 25 to 35% too narrow, by our tests.", "With spin–orbit coupling a gap in r²SCAN+rVV10 is usually too narrow, so it needn't be nearer the real one than the gap without."], "values": {"static_permittivity": 7.17, "electronic_permittivity": 4.1, "ionic_permittivity": 3.07, "refractive_index": 2.02, "principal_refractive_indices": [1.71, 2.032, 2.288], "birefringence": 0.578, "reflectance_below_the_gap": 0.115, "electronic_polarisability_Å3_per_formula_unit": 20.6, "static_permittivity_tensor": [[10.0, 0, 0], [0, 4.29, 0], [0, 0, 7.17]], "electronic_permittivity_tensor": [[5.24, 0, 0], [0, 2.92, 0], [0, 0, 4.13]], "born_charges_e": [{"site": "Cs", "mean": 1.36, "tensor": [[1.36, 0, -0.53], [0, 1.37, 0], [0.32, 0, 1.35]]}, {"site": "I1", "mean": 0.76, "tensor": [[1.53, 0, -2.11], [0, -0.28, 0], [-1.92, 0, 1.03]]}, {"site": "I2", "mean": -0.62, "tensor": [[-0.7, 0, -0.25], [0, -0.36, 0], [-0.18, 0, -0.81]]}, {"site": "Br", "mean": -1.5, "tensor": [[-2.19, 0, 0.84], [0, -0.74, 0], [0.99, 0, -1.57]]}], "infrared_active_frequencies_cm-1": [30, 40, 52, 52, 54, 57, 58, 65, 68, 69, 84, 90, 95, 123, 126, 160, 166], "permittivity_that_each_adds": [0.01, 0.27, 0.26, 0.01, 0.46, 0.46, 0.06, 0.01, 0.41, 0.02, 0.03, 0.12, 0.08, 0.25, 0.28, 0.14, 0.2], "other_optical_frequencies_cm-1": [28, 30, 31, 34, 38, 40, 40, 40, 43, 47, 50, 57, 58, 61, 64, 68, 71, 72, 73, 82, 82, 84, 92, 93, 120, 126, 156, 165], "highest_polar_longitudinal_frequency_cm-1": 178}, "structure": {"cell": {"a": 10.803, "b": 6.544, "c": 9.627}, "sites": [["Cs", "4c", 0.1642, 0.25, 0.0456], ["I", "4c", 0.1277, 0.25, 0.5476], ["I", "4c", 0.4254, 0.25, 0.7653], ["Br", "4c", 0.3365, 0.25, 0.3632]], "relaxed_in": "r²SCAN+rVV10", "starting_structure": "a calculated one from the Materials Project"}, "ground_state": {"method": "r²SCAN+rVV10", "program": "dft", "energy_above_hull_meV_per_atom": 0, "magnetic_order": "none"}, "notes_on_the_results": {"notes": ["Of the 3.07 that the ions add to the mean permittivity, 0.46 comes from the vibration at 54 cm⁻¹ (kinetic energy 71% Cs and 26% I), 0.46 from that at 57 cm⁻¹ (52% Cs and 42% I) and 0.41 from that at 68 cm⁻¹ (59% Cs, 25% Br and 17% I). The lowest vibration that adds 0.1 or more is at 40 cm⁻¹ (68% I and 24% Cs), and adds 0.27. The polar vibrations' mean frequency, weighted by what each adds and taken over inverse squares, is 64 cm⁻¹.", "The lowest optical vibration's kinetic energy is 47% Cs, 33% Br and 20% I, and the highest one's 94% I.", "The structure's symmetry forbids piezoelectricity."]}, "run_times": {"this_property": ["r²SCAN+rVV10 finite-difference Γ-point phonons with their ground state (16 atoms, 24 k-points): 2.3 min on 16 vCPUs (Intel Xeon).", "r²SCAN DFPT permittivity and Born charges with their ground state (16 atoms, 24 k-points, further k-points of its own for the field's response): 32 s on 16 vCPUs (Intel Xeon).", "Together these used 45 vCPU-minutes."]}}